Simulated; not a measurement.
{"formula": "KLiSr2Cl6", "space_group": "R3", "property": "electric field gradients and quadrupole couplings", "method": {"name": "r²SCAN+rVV10", "program": "dft", "known_error": "In our tests on 74 crystals, 83 quadrupole couplings of various elements lay typically 10% from the measured ones, and within 25% four times in five, though small ones can be far off."}, "notes": ["The gradients are for atoms at rest. Vzz is the tensor's principal value of largest size. A coupling is the size of eQVzz/h, for the isotope's tabulated quadrupole moment Q (Stone, IAEA, INDC(NDS)-0833, 2021). A site's number counts its element's sites in the structure's order.", "The remaining notes are on the crystal's structure and ground state.", "The gap of a halide in r²SCAN+rVV10 is typically 25 to 35% too narrow, by our tests."], "structure": {"cell": {"a": 7.221, "c": 19.174}, "sites": [["K", "3a", 0, 0, 0], ["Li", "3a", 0, 0, 0.4855], ["Sr", "3a", 0, 0, 0.2864], ["Sr", "3a", 0, 0, 0.796], ["Cl", "9b", 0.0258, 0.3308, 0.555], ["Cl", "9b", 0.0185, 0.7288, 0.3955]], "relaxed_in": "r²SCAN+rVV10", "starting_structure": "a calculated one from the Alexandria database"}, "values": {"sites": {"K": {"Vzz_1e21_V_per_m2": 1.01, "asymmetry": 0.0, "isotope": "39K", "quadrupole_coupling_size_MHz": 1.48, "highest_NQR_line_MHz": 0.738}, "Li": {"Vzz_1e21_V_per_m2": 0.0}, "Sr1": {"Vzz_1e21_V_per_m2": 0.29, "asymmetry": 0.0, "isotope": "87Sr", "quadrupole_coupling_size_MHz": 2.12, "highest_NQR_line_MHz": 0.354}, "Sr2": {"Vzz_1e21_V_per_m2": 2.58, "asymmetry": 0.0, "isotope": "87Sr", "quadrupole_coupling_size_MHz": 19.0, "highest_NQR_line_MHz": 3.17}, "Cl1": {"Vzz_1e21_V_per_m2": -2.43, "asymmetry": 0.32, "Vzz_axis": "at 84° to its shortest bond (to Li)", "isotope": "35Cl", "quadrupole_coupling_size_MHz": 4.8, "highest_NQR_line_MHz": 2.44}, "Cl2": {"Vzz_1e21_V_per_m2": 2.19, "asymmetry": 0.67, "Vzz_axis": "at 86° to its shortest bond (to Li)", "isotope": "35Cl", "quadrupole_coupling_size_MHz": 4.33, "highest_NQR_line_MHz": 2.32}}}, "ground_state": {"method": "r²SCAN+rVV10", "program": "dft", "energy_above_hull_meV_per_atom": 89, "magnetic_order": "none"}, "notes_on_the_results": {"notes": ["By Löwdin's projections, Cl1's p orbital along the axis of Vzz holds 1.89 electrons, and the two across it 1.85 each on average; Cl2's p orbital along the axis of Vzz holds 1.83 electrons, and the two across it 1.89 each on average. These counts move charge from anions to cations, so they compare only between sites with like neighbours, and to about 0.03 electron. In our tests an imbalance of under 0.2 electron followed the gradient poorly.", "At Li, Vzz is under 0.005 in size, and is counted as zero."]}, "run_times": {"this_property": ["r²SCAN+rVV10 single point with electric field gradients (10 atoms, 5×5×5 k-mesh): 64 s on 4 vCPUs (Intel Xeon).", "r²SCAN+rVV10 single point (10 atoms, 5×5×5 k-mesh): 83 s on 4 vCPUs (Intel Xeon).", "Together these used 9.8 vCPU-minutes."]}}